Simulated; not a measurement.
{"material": "NiAl(110) on SrF₂(111) (fluorite structure)", "family": "metal films on oxides and halides", "design": {"metal": "NiAl(110)", "substrate": "SrF2(111)"}, "interface": "NiAl(110) on SrF₂(111) (fluorite structure)", "metal_structure": "caesium chloride", "model": "A clean film on a clean face, at 0 K. It is strained to a common cell with at least six of its atoms to a layer, and never to a smaller one or a multiple of that, even where the two lattices match, so it usually meets the face at many different sites. The work of adhesion is the work to part them, or twice the metal's surface energy if that is less. The contact angle follows from it by the Young–Dupré equation.", "method": "r²SCAN+rVV10 with PAW at 450 eV, in the DFT code. The learned potential PET-MAD searched for the face's reconstruction and the film's placing, and DFT relaxed the lowest that it found, with the ceramic's lower half held and the film's outer layers rigid. There is no dipole correction. Each material's crystal and surface energy, and an insulator's band edges, were calculated once beforehand, and aren't among this design's timed runs.", "check_against_measurements": {"summary": "The work of adhesion was compared with published wetting, mostly read at second hand (Harding 1970, Ogino 1973, Li 1992, Gladkikh 2015, and others). Nearly all is of liquid drops, whose works were divided by 0.78, the median ratio of the liquids' measured tensions to the calculated surface energies. On 46 pairs, changes were 0.73 J/m² off, against 0.84 for predicting none, but changes of substrate alone were no better than predicting none, and Fe, Co and Ni on silica came out about 1 J/m² too low. So the least change is supported only for a change of metal. A single contact angle, fitted to all pairs, does better, at 0.60. Pairs that reacted in the laboratory were left out, though some are allowed here, such as Ti on MgO. The angle was not scored, and the height and the barrier are unchecked. Three pairs that were found later, on Y₂O₃ and BaTiO₃, were missed by 0.4 to 0.6 J/m², and leave those figures nearly as they are. Only 16 of the listed crystals were compared, so the rest are unchecked, as are films of Sb, Bi and compounds.", "properties": {"work of adhesion": {"bar": "missed, with an error in a change of 0.73 J/m² where at most 0.45 was allowed, and 73% of signs right where 80% were needed", "least_change_taken_as_resolved": "0.8 J/m²"}}, "failed": {"a work of adhesion's change between two substrates": "an error in a change of 0.68 J/m², against a bar of 0.45 and 0.60 for predicting no change"}}, "warnings": ["The film is perfectly ordered, and none of its elements is let gather at a face. Its contact angle is only formal."], "work_of_adhesion_J_per_m2": 0.5, "work_to_part_J_per_m2": 0.5, "work_to_part_before_sides_relax_J_per_m2": 0.88, "work_to_part_by_PET_MAD_J_per_m2": 0.27, "given_back_as_sides_relax_J_per_m2": {"film": 0.11, "ceramic": 0.27}, "contact_angle_degrees": 139, "metal_surface_energy_J_per_m2": 2.0, "ceramic_surface_energy_mean_of_both_faces_J_per_m2": 0.53, "first_layer_above_highest_ceramic_atom_angstrom": 2.17, "first_layer_to_nearest_ceramic_atom": {"Al–F": {"least_angstrom": 1.88, "mean_angstrom": 2.81, "film_atoms": 10, "film_atoms_near_the_least": 4, "near_means_within_angstrom": 0.35}, "Al–Sr": {"least_angstrom": 3.51, "mean_angstrom": 3.65, "film_atoms": 10, "film_atoms_near_the_least": 9, "near_means_within_angstrom": 0.35}, "Ni–F": {"least_angstrom": 3.05, "mean_angstrom": 3.27, "film_atoms": 10, "film_atoms_near_the_least": 7, "near_means_within_angstrom": 0.35}, "Ni–Sr": {"least_angstrom": 3.56, "mean_angstrom": 3.86, "film_atoms": 10, "film_atoms_near_the_least": 6, "near_means_within_angstrom": 0.35}}, "in_the_top_angstrom_of_a_cell_of_the_bare_face": "1 F and 1 Sr", "area_angstrom2": 115.1, "film_principal_strains": [0.0511, -0.0518], "angle_as_laid_between_film_shortest_in_plane_bond_and_face_shortest_repeat_degrees": 4.0, "k_mesh": [3, 2, 1], "electron_barrier_with_HSE06_edges_eV": 3.08, "ceramic_HSE06_gap_on_its_mesh_eV": 9.11, "barrier_range_over_the_middle_atoms_eV": 0.44, "barrier_definition": "The bulk's HSE06 conduction edge, lined up on the electrostatic potential at the slab's middle atoms, less the slab's r²SCAN+rVV10 Fermi level. The range is the span of those atoms' line-ups. That span is between single sites of a thin, relaxed slab, and isn't the mean's error. In 173 test designs the innermost atoms alone moved the mean by at most about 0.25 eV.", "bulk_HSE06_and_r2SCAN_edges_seconds_on_16_CPUs": 8, "crystals": ["NiAl is indexed in Pm-3m, with a = 2.857 Å, as DFT relaxed it. It started from the Crystallography Open Database's entry 9008802, which PET-MAD relaxed first."], "structure_relaxed_by_PET_MAD": {"cell_angstrom": [[-4.075, 7.059, 0.0], [-10.188, -10.588, 0.0], [0.0, 0.0, 28.009]], "elements": ["F", "F", "F", "F", "F", "F", "F", "F", "Sr", "Sr", "Sr", "Sr", "Sr", "Sr", "Sr", "Sr", "F", "F", "F", "F", "F", "F", "F", "F", "F", "F", "F", "F", "F", "F", "F", "F", "Sr", "Sr", "Sr", "Sr", "Sr", "Sr", "Sr", "Sr", "F", "F", "F", "F", "F", "F", "F", "F", "F", "F", "F", "F", "F", "F", "F", "F", "Sr", "Sr", "Sr", "Sr", "Sr", "Sr", "Sr", "Sr", "F", "F", "F", "F", "F", "F", "F", "F", "Al", "Al", "Al", "Al", "Al", "Al", "Al", "Al", "Al", "Al", "Ni", "Ni", "Ni", "Ni", "Ni", "Ni", "Ni", "Ni", "Ni", "Ni", "Al", "Al", "Al", "Al", "Al", "Al", "Al", "Al", "Al", "Al", "Ni", "Ni", "Ni", "Ni", "Ni", "Ni", "Ni", "Ni", "Ni", "Ni", "Al", "Al", "Al", "Al", "Al", "Al", "Al", "Al", "Al", "Al", "Ni", "Ni", "Ni", "Ni", "Ni", "Ni", "Ni", "Ni", "Ni", "Ni", "Al", "Al", "Al", "Al", "Al", "Al", "Al", "Al", "Al", "Al", "Ni", "Ni", "Ni", "Ni", "Ni", "Ni", "Ni", "Ni", "Ni", "Ni"], "positions_angstrom": [[-6.106, -1.177, 5.5], [-4.069, 2.352, 5.5], [-12.219, -4.706, 5.5], [-8.144, 2.352, 5.5], [-2.031, -1.177, 5.5], [-10.182, -8.236, 5.5], [-8.144, -4.706, 5.5], [-10.182, -1.177, 5.5], [-8.146, -2.353, 6.324], [-6.109, 1.176, 6.324], [-4.071, 4.706, 6.324], [-6.109, -5.882, 6.324], [-4.071, -2.353, 6.324], [-2.033, 1.176, 6.324], [-10.184, -5.882, 6.324], [-12.222, -2.353, 6.324], [-10.183, -3.529, 7.172], [-8.145, 0.001, 7.172], [-6.108, 3.53, 7.172], [-8.145, -7.058, 7.172], [-6.108, -3.529, 7.172], [-4.07, 0.001, 7.172], [-12.22, -7.058, 7.172], [-14.258, -3.529, 7.172], [-8.149, -2.354, 8.812], [-6.111, 1.176, 8.812], [-4.074, 4.705, 8.812], [-6.111, -5.883, 8.812], [-4.074, -2.354, 8.812], [-2.036, 1.176, 8.812], [-10.187, -5.883, 8.812], [-12.224, -2.354, 8.812], [-10.188, -3.529, 9.662], [-8.151, 0.0, 9.662], [-6.113, 3.529, 9.662], [-8.151, -7.059, 9.662], [-6.113, -3.529, 9.662], [-4.075, 0.0, 9.662], [-2.038, 3.529, 9.662], [0.0, 0.0, 9.662], [-6.156, -1.196, 10.586], [-4.057, 2.333, 10.557], [-12.219, -4.681, 10.514], [-8.177, 2.311, 10.535], [-2.033, -1.179, 10.503], [-10.154, -8.207, 10.561], [-8.117, -4.699, 10.595], [-10.226, -1.149, 10.606], [-10.132, -3.513, 12.205], [-8.205, -0.132, 12.308], [-6.163, 3.539, 12.125], [-8.188, -6.938, 12.357], [-6.089, -3.531, 12.318], [-4.089, -0.205, 12.193], [-1.932, 3.622, 12.192], [-4.126, 7.106, 12.123], [-6.086, -1.203, 13.072], [-4.045, 2.368, 13.001], [-12.34, -4.626, 12.963], [-8.03, 2.252, 12.952], [-2.006, -1.185, 12.975], [-10.258, -8.26, 13.042], [-8.156, -4.669, 13.086], [-10.285, -1.202, 13.1], [-8.366, -2.466, 14.186], [-6.033, 1.125, 13.592], [-4.087, 4.695, 13.587], [-5.948, -5.647, 14.169], [-3.808, -2.677, 14.221], [-2.071, 1.156, 13.642], [-10.38, -5.309, 14.312], [-12.302, -2.325, 13.653], [-5.593, 6.054, 16.5], [-6.695, 10.628, 16.438], [-7.694, 3.986, 16.05], [-8.74, 8.518, 16.447], [-9.818, 1.76, 16.036], [-10.728, 6.427, 16.505], [-11.801, -0.303, 16.469], [-12.664, 4.344, 16.079], [-13.747, -2.444, 16.434], [-14.731, 2.134, 16.119], [-6.148, 8.342, 16.528], [-2.996, 5.885, 16.591], [-8.174, 6.254, 16.623], [-5.187, 3.733, 16.567], [-10.194, 4.084, 16.594], [-7.259, 1.689, 16.579], [-12.231, 2.05, 16.632], [-9.234, -0.489, 16.65], [-14.349, -0.199, 16.62], [-11.16, -2.612, 16.569], [-7.146, 7.3, 18.491], [-4.105, 4.808, 18.475], [-9.202, 5.177, 18.494], [-6.169, 2.704, 18.479], [-11.22, 3.061, 18.5], [-8.194, 0.591, 18.502], [-13.29, 0.922, 18.483], [-10.241, -1.549, 18.507], [-5.165, 9.375, 18.495], [-12.225, -3.659, 18.483], [-4.591, 7.105, 18.531], [-15.796, 1.107, 18.479], [-6.685, 4.983, 18.492], [-7.698, 9.576, 18.525], [-8.705, 2.886, 18.466], [-9.724, 7.477, 18.538], [-10.722, 0.77, 18.496], [-11.781, 5.331, 18.501], [-12.775, -1.378, 18.533], [-13.763, 3.223, 18.463], [-5.639, 6.048, 20.489], [-6.658, 10.636, 20.489], [-7.676, 3.93, 20.489], [-8.695, 8.518, 20.489], [-9.714, 1.812, 20.489], [-10.733, 6.4, 20.489], [-11.752, -0.305, 20.489], [-12.771, 4.283, 20.489], [-13.79, -2.423, 20.489], [-14.808, 2.165, 20.489], [-6.148, 8.342, 20.489], [-3.092, 5.871, 20.489], [-8.186, 6.224, 20.489], [-5.13, 3.754, 20.489], [-10.224, 4.106, 20.489], [-7.167, 1.636, 20.489], [-12.261, 1.989, 20.489], [-9.205, -0.482, 20.489], [-14.299, -0.129, 20.489], [-11.242, -2.599, 20.489], [-7.167, 7.283, 22.509], [-4.111, 4.812, 22.509], [-9.205, 5.165, 22.509], [-6.148, 2.695, 22.509], [-11.242, 3.048, 22.509], [-8.186, 0.577, 22.509], [-13.28, 0.93, 22.509], [-10.224, -1.54, 22.509], [-5.13, 9.4, 22.509], [-12.261, -3.658, 22.509], [-4.62, 7.106, 22.509], [-15.827, 1.107, 22.509], [-6.658, 4.989, 22.509], [-7.676, 9.577, 22.509], [-8.695, 2.871, 22.509], [-9.714, 7.459, 22.509], [-10.733, 0.754, 22.509], [-11.752, 5.342, 22.509], [-12.771, -1.364, 22.509], [-13.79, 3.224, 22.509]]}, "structure_relaxed_by_DFT": {"cell_angstrom": [[-4.075, 7.059, 0.0], [-10.188, -10.588, 0.0], [0.0, 0.0, 28.009]], "elements": ["F", "F", "F", "F", "F", "F", "F", "F", "Sr", "Sr", "Sr", "Sr", "Sr", "Sr", "Sr", "Sr", "F", "F", "F", "F", "F", "F", "F", "F", "F", "F", "F", "F", "F", "F", "F", "F", "Sr", "Sr", "Sr", "Sr", "Sr", "Sr", "Sr", "Sr", "F", "F", "F", "F", "F", "F", "F", "F", "F", "F", "F", "F", "F", "F", "F", "F", "Sr", "Sr", "Sr", "Sr", "Sr", "Sr", "Sr", "Sr", "F", "F", "F", "F", "F", "F", "F", "F", "Al", "Al", "Al", "Al", "Al", "Al", "Al", "Al", "Al", "Al", "Ni", "Ni", "Ni", "Ni", "Ni", "Ni", "Ni", "Ni", "Ni", "Ni", "Al", "Al", "Al", "Al", "Al", "Al", "Al", "Al", "Al", "Al", "Ni", "Ni", "Ni", "Ni", "Ni", "Ni", "Ni", "Ni", "Ni", "Ni", "Al", "Al", "Al", "Al", "Al", "Al", "Al", "Al", "Al", "Al", "Ni", "Ni", "Ni", "Ni", "Ni", "Ni", "Ni", "Ni", "Ni", "Ni", "Al", "Al", "Al", "Al", "Al", "Al", "Al", "Al", "Al", "Al", "Ni", "Ni", "Ni", "Ni", "Ni", "Ni", "Ni", "Ni", "Ni", "Ni"], "positions_angstrom": [[-6.106, -1.177, 5.5], [-4.069, 2.352, 5.5], [-12.219, -4.706, 5.5], [-8.144, 2.352, 5.5], [-2.031, -1.177, 5.5], [-10.182, -8.236, 5.5], [-8.144, -4.706, 5.5], [-10.182, -1.177, 5.5], [-8.146, -2.353, 6.324], [-6.109, 1.176, 6.324], [-4.071, 4.706, 6.324], [-6.109, -5.882, 6.324], [-4.071, -2.353, 6.324], [-2.033, 1.176, 6.324], [-10.184, -5.882, 6.324], [-12.222, -2.353, 6.324], [-10.183, -3.529, 7.172], [-8.145, 0.001, 7.172], [-6.108, 3.53, 7.172], [-8.145, -7.058, 7.172], [-6.108, -3.529, 7.172], [-4.07, 0.001, 7.172], [-12.22, -7.058, 7.172], [-14.258, -3.529, 7.172], [-8.149, -2.354, 8.812], [-6.111, 1.176, 8.812], [-4.074, 4.705, 8.812], [-6.111, -5.883, 8.812], [-4.074, -2.354, 8.812], [-2.036, 1.176, 8.812], [-10.187, -5.883, 8.812], [-12.224, -2.354, 8.812], [-10.188, -3.529, 9.662], [-8.151, 0.0, 9.662], [-6.113, 3.529, 9.662], [-8.151, -7.059, 9.662], [-6.113, -3.529, 9.662], [-4.075, 0.0, 9.662], [-2.038, 3.529, 9.662], [0.0, 0.0, 9.662], [-6.156, -1.198, 10.55], [-4.063, 2.333, 10.524], [-12.22, -4.679, 10.481], [-8.176, 2.312, 10.512], [-2.03, -1.181, 10.47], [-10.16, -8.212, 10.521], [-8.118, -4.697, 10.557], [-10.224, -1.15, 10.567], [-10.109, -3.508, 12.154], [-8.209, -0.139, 12.242], [-6.188, 3.551, 12.087], [-8.184, -6.921, 12.283], [-6.089, -3.535, 12.258], [-4.093, -0.256, 12.14], [-1.912, 3.641, 12.139], [-4.129, 7.108, 12.089], [-6.091, -1.217, 13.067], [-4.054, 2.369, 12.97], [-12.341, -4.616, 12.948], [-8.029, 2.241, 12.949], [-2.006, -1.182, 12.97], [-10.257, -8.245, 13.024], [-8.152, -4.672, 13.081], [-10.276, -1.189, 13.088], [-8.378, -2.47, 14.164], [-6.026, 1.11, 13.445], [-4.08, 4.686, 13.469], [-5.963, -5.648, 14.134], [-3.799, -2.7, 14.217], [-2.081, 1.17, 13.493], [-10.379, -5.273, 14.278], [-12.295, -2.306, 13.508], [-5.589, 6.053, 16.483], [-6.686, 10.633, 16.421], [-7.706, 3.984, 16.063], [-8.748, 8.512, 16.427], [-9.816, 1.747, 16.026], [-10.731, 6.421, 16.486], [-11.794, -0.306, 16.446], [-12.667, 4.342, 16.071], [-13.743, -2.442, 16.415], [-14.713, 2.128, 16.104], [-6.15, 8.34, 16.542], [-2.99, 5.889, 16.58], [-8.173, 6.254, 16.623], [-5.186, 3.732, 16.567], [-10.205, 4.076, 16.595], [-7.269, 1.675, 16.569], [-12.22, 2.05, 16.624], [-9.232, -0.492, 16.642], [-14.348, -0.197, 16.614], [-11.154, -2.612, 16.571], [-7.144, 7.296, 18.474], [-4.104, 4.81, 18.451], [-9.203, 5.172, 18.467], [-6.178, 2.703, 18.455], [-11.221, 3.059, 18.48], [-8.198, 0.59, 18.476], [-13.289, 0.927, 18.451], [-10.234, -1.546, 18.486], [-5.163, 9.382, 18.479], [-12.214, -3.659, 18.461], [-4.578, 7.111, 18.51], [-15.795, 1.108, 18.465], [-6.687, 4.98, 18.47], [-7.705, 9.574, 18.501], [-8.704, 2.884, 18.468], [-9.725, 7.479, 18.522], [-10.725, 0.769, 18.488], [-11.779, 5.33, 18.489], [-12.774, -1.379, 18.516], [-13.756, 3.227, 18.449], [-5.638, 6.05, 20.464], [-6.657, 10.638, 20.464], [-7.676, 3.932, 20.464], [-8.695, 8.52, 20.464], [-9.714, 1.814, 20.464], [-10.733, 6.402, 20.464], [-11.751, -0.303, 20.464], [-12.77, 4.285, 20.464], [-13.789, -2.421, 20.464], [-14.808, 2.167, 20.464], [-6.148, 8.344, 20.464], [-3.092, 5.873, 20.464], [-8.186, 6.226, 20.464], [-5.129, 3.756, 20.464], [-10.223, 4.108, 20.464], [-7.167, 1.638, 20.464], [-12.261, 1.991, 20.464], [-9.204, -0.48, 20.464], [-14.298, -0.127, 20.464], [-11.242, -2.597, 20.464], [-7.167, 7.285, 22.484], [-4.11, 4.814, 22.484], [-9.204, 5.167, 22.484], [-6.148, 2.697, 22.484], [-11.242, 3.05, 22.484], [-8.186, 0.579, 22.484], [-13.28, 0.932, 22.484], [-10.223, -1.538, 22.484], [-5.129, 9.402, 22.484], [-12.261, -3.656, 22.484], [-4.62, 7.108, 22.484], [-15.827, 1.109, 22.484], [-6.657, 4.991, 22.484], [-7.676, 9.579, 22.484], [-8.695, 2.873, 22.484], [-9.714, 7.461, 22.484], [-10.733, 0.756, 22.484], [-11.751, 5.344, 22.484], [-12.77, -1.362, 22.484], [-13.789, 3.226, 22.484]]}, "notes_on_the_results": {"warnings": ["The ceramic's top, from which the height is taken, is at its highest F, and 0.48 Å above the bare face's. Of the atoms in its outer 1 Å, 4 of 8 F have risen by 0.34 to 0.48 Å, 1 of 8 Sr has risen by 0.10 Å and 4 of 8 F have sunk by 0.28 to 0.35 Å. The rest have kept their heights within 0.1 Å."]}, "run_times": ["search of a film's placings with PET-MAD (152 atoms): 143 s on 16 vCPUs (Intel Xeon).", "r²SCAN+rVV10 relaxation of a slab, 5 runs (72 to 152 atoms): 33 to 616 s each on 16 vCPUs (AMD EPYC).", "r²SCAN+rVV10 levels of a slab (152 atoms): 91 s on 16 vCPUs (AMD EPYC)."]}